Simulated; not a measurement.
{"title": "Later ligand exchange, on hydroxylated bixbyite In₂O₃(111), with 3.4 bridging OH per nm²: first In(acac)₃ binds at O–H and loses acac as Hacac; and in this step the grafted group loses acac as Hacac to another O–H", "sort": "later ligand exchange", "process": "Steps of this sort occur in a precursor's half-cycle of atomic layer deposition. These molecules and this surface are one of many combinations that were calculated for comparison, and need not be a working process.", "equation": "O–H* + O–In(acac)₂* → (O)₂In(acac)* + Hacac", "notation": "A star marks what is bound to the surface. The atoms before a grafted atom count the surface's hydrogens that its ligands have taken, and it may be bonded to more. acac is acetylacetonato.", "surface": "hydroxylated bixbyite In₂O₃(111), with 3.4 bridging OH per nm², carrying the product of O–H* + In(acac)₃ → O–In(acac)₂* + Hacac. Its In atom is bonded to one O and one OH of the face's own", "molecules": ["In(acac)₃, tris(acetylacetonato)indium", "Hacac, acetylacetone (enol)"], "series": [{"series": "on several surfaces: first In(acac)₃ binds at X–H and loses acac as Hacac; and in this step the grafted group loses acac as Hacac to another X–H", "what_changes": "the surface", "here": "hydroxylated bixbyite In₂O₃(111), with 3.4 bridging OH per nm²"}, {"series": "on hydroxylated bixbyite In₂O₃(111), with 3.4 bridging OH per nm²: first InL₃ binds at O–H and loses L as HL; and in this step the grafted group loses L as HL to another O–H", "what_changes": "the ligand L", "here": "acac"}, {"series": "on hydroxylated bixbyite In₂O₃(111), with 3.4 bridging OH per nm²: In(acac)₃ loses one acac after another, the first as it arrives from the gas", "what_changes": "the number of ligands already lost", "here": 1}], "method": {"slab": "The slab was cut from the bulk crystal, with 3 trilayers, of which the lowest is held. Water was split on it, at places that were sought with the learned potential PET-MAD and ranked in r²SCAN+rVV10. Its back has the same ending, which is held too. The cell has r²SCAN+rVV10's own lattice constants. For this record DFT relaxed all but the 49 held atoms of the slab's 166 (In₄₉C₁₀H₂₅O₈₂), in a periodic cell of 14.32 by 14.32 Å at 120° (1.78 nm²) that is 27.5 Å high.", "dft": "Plane-wave PAW DFT in our DFT code, with a cutoff of 540 eV (around which the plane waves fade out), the Γ point alone, Gaussian smearing of 0.01 eV and a dipole correction. Each gas is one molecule in a box, at the same cutoff. Structures were converged on r²SCAN+rVV10's own forces, to 0.03 eV/Å unless a doubt says otherwise, by our optimiser, in which a learned potential only chooses the next point. Each energy is then a single point with a search for lower electronic states, magnetic ones included. The values in HSE06-D3(BJ), rev-vdW-DF2, RPBE and ωB97M-V are such single points on r²SCAN+rVV10's structures, and not those methods' own minima or saddles. RPBE has no dispersion term, so can put a state that dispersion binds, as it does a large adsorbed molecule, far too high.", "search": "Paths were searched with the potential PET-MAD (PET-MAD-S 1.6, learned from r²SCAN without spin), with D3(BJ) added. From 24 choices of reacting atoms it relaxed 201 poses with the bonds half made, tried to climb from 37 of them to saddles, and drove the bonds from 20 other starts, and found 19 paths, repeats included. The choices were of these sorts: at an OH bonded to two In, with that group's own hydrogen; at an OH bonded to three In, with that group's own hydrogen; at an OH bonded to three In, with the proton of a neighbour, an OH bonded to three In; at an O atom bonded to three In, with the proton of a neighbour, an OH bonded to three In. A second learned potential made 173 further searches for saddles. The path that is given began as the second potential's proposal. 3 of the lowest paths were then tried in DFT. The record gives one that runs downhill from the gas if there is one, and otherwise the lowest, preferring those without side reactions. Each saddle has a negative curvature in DFT, and was followed down on both sides. A lower path, or another reaction altogether, may exist.", "zero_point_terms": "They are harmonic, from the vibrations of 15 atoms at and around the reacting bonds, with all the others held. Each is for r²SCAN+rVV10's own states, and needn't suit a method whose value is between others. None is given for a value whose free molecule isn't wholly among those atoms.", "warnings": "The optimiser's points go through the program's interface for dynamics, which can warn of a trajectory's energy whenever the search jumps to an unrelated structure. A real change of electronic state at a given structure shows against its single point, and is then listed as a doubt."}, "known_errors": ["This sort of step missed our check against measurements. Against 4 measured apparent activation energies, of silanes with silica's OH and of water with Al–CH₃, with zero-point terms added, r²SCAN+rVV10 was off by 0.27 eV on average (31% of their mean size), and too low in 2. On the same structures the error was 0.26 eV (30%) in HSE06-D3(BJ), 0.28 eV (33%) in rev-vdW-DF2, 0.48 eV (56%) in RPBE. Of 5 differences over 0.3 eV between those cases, r²SCAN+rVV10 had the right sign in 3, and was off by 0.45 eV (55%) on average. One reference was measured in supercritical CO₂, and one is our slope through two measured rates. No barrier of a metal precursor, or on a nitride, was checked. As a rough test of energies, one molecule's ligand exchanges in r²SCAN+rVV10 released this share of a whole cycle's measured heat, which includes the film's condensation: 72% for Al₂O₃.", "In 97 random steps of this kind, searched with one potential, a second search with twice the tries found a path more than 0.1 eV lower, or one with no barrier, in 16, where barriers averaged 0.9 eV. Three slower ones hadn't ended, and neither search can find a mechanism that wasn't among its routes.", "On our structures, mostly of non-metals, VASP's single points repeated 133 of r²SCAN+rVV10's barriers to 0.008 eV on average (1% of their mean size), and 159 reaction energies to 0.012 eV (1%). A finer k-mesh moved such values by under 0.01 eV on average (under 1%), and by 0.17 eV at most.", "Energies are electronic ones, extrapolated to no smearing, with no zero-point, thermal or entropy terms and no spin–orbit coupling. They hold for this slab and coverage, and the slab's size wasn't varied for this case."], "doubts": ["Some of these results are doubtful; see the notes after them."], "reacting_bonds": {"site_and_mechanism": "at an OH bonded to three In, with that group's own hydrogen", "bonds_to_form": ["H133–O145", "In138–O127"], "bonds_to_break": ["O127–H133"], "bonds_free_to_break_or_stay": ["In138–O141", "In138–O145"]}, "outcome": "One saddle was found on the path. The path's largest rise is from the surface before the step to the products apart.", "values": [{"quantity": "barrier", "definition": "The energy of the saddle less that of the surface before the step. The path itself starts 0.93 eV above the latter, and no barrier between those two was calculated.", "eV": {"r²SCAN+rVV10": 2.08, "HSE06-D3(BJ)": 2.17, "rev-vdW-DF2": 1.96, "RPBE": 2.17, "ωB97M-V": 2.22}, "agreement": "The slab's 4 methods with dispersion span 0.26 eV, or 13% of r²SCAN+rVV10's value.", "zero_point_term_to_add_eV": {"r²SCAN+rVV10": -0.09}}, {"quantity": "reverse barrier", "definition": "The energy of the saddle less that of the path's end.", "eV": {"r²SCAN+rVV10": 0.59, "HSE06-D3(BJ)": 0.61, "rev-vdW-DF2": 0.56, "RPBE": 0.32, "ωB97M-V": 0.65}, "agreement": "The slab's 4 methods with dispersion span 0.09 eV, or 15% of r²SCAN+rVV10's value.", "zero_point_term_to_add_eV": {"r²SCAN+rVV10": -0.09}}, {"quantity": "largest rise", "definition": "Each method's own largest rise from one state to a later one, between the reactants and the products, among the states that it calculated. In r²SCAN+rVV10 it's from the surface before the step to the products apart.", "eV": {"r²SCAN+rVV10": 2.57, "HSE06-D3(BJ)": 2.57, "rev-vdW-DF2": 2.17, "RPBE": 2.17, "ωB97M-V": 2.69}, "agreement": "The slab's 4 methods with dispersion span 0.52 eV, or 20% of r²SCAN+rVV10's value."}, {"quantity": "reaction energy", "definition": "The energy of the products apart less that of the surface before the step. It's negative where the step releases energy. The surface after was relaxed from this path's end, and may not be in its lowest form.", "eV": {"r²SCAN+rVV10": 2.57, "HSE06-D3(BJ)": 2.57, "rev-vdW-DF2": 2.17, "RPBE": 1.2, "ωB97M-V": 2.69}, "agreement": "The slab's 4 methods with dispersion agree on the sign, and span 0.52 eV, or 20% of r²SCAN+rVV10's value. RPBE, without dispersion, has the same sign as r²SCAN+rVV10."}, {"quantity": "reaction energy before anything leaves", "definition": "The energy of the path's end less that of the surface before the step.", "eV": {"r²SCAN+rVV10": 1.49, "HSE06-D3(BJ)": 1.56, "rev-vdW-DF2": 1.41, "RPBE": 1.85, "ωB97M-V": 1.57}, "agreement": "The slab's 4 methods with dispersion agree on the sign, and span 0.16 eV, or 11% of r²SCAN+rVV10's value. RPBE, without dispersion, has the same sign as r²SCAN+rVV10.", "zero_point_term_to_add_eV": {"r²SCAN+rVV10": 0.01}}, {"quantity": "desorption energy of what leaves", "definition": "The energy of the products apart less that of the path's end. It includes the surface's relaxation afterwards, and no barrier to it was searched for.", "eV": {"r²SCAN+rVV10": 1.08, "HSE06-D3(BJ)": 1.01, "rev-vdW-DF2": 0.77, "RPBE": -0.65, "ωB97M-V": 1.13}, "agreement": "The slab's 4 methods with dispersion agree on the sign, and span 0.36 eV, or 33% of r²SCAN+rVV10's value. RPBE, without dispersion, has the opposite sign to r²SCAN+rVV10."}], "rate_constants": {"about": "log₁₀ of rates in s⁻¹ over one saddle at one site, by harmonic transition-state theory. Each takes its method's energies, and r²SCAN+rVV10's quantum vibrations of the atoms that the zero-point terms cover, with those under 50 cm⁻¹ raised to that. The spread is that of the methods with dispersion. It isn't the whole error, since tunnelling, other paths, anharmonic motion and the other atoms' entropy are left out. None is given where a barrier is too low for the theory, or from a molecule that the method binds by under 3kT. They haven't been checked against measurements, and aren't rates of growth or etching.", "tables": [{"of": "From the surface before the step over the saddle. The products lie above this saddle, so the whole step can be far slower.", "rates": [{"celsius": 100, "log10_per_second": {"r²SCAN+rVV10": -14.2, "HSE06-D3(BJ)": -15.4, "rev-vdW-DF2": -12.6, "RPBE": -15.4, "ωB97M-V": -16.0}, "spread_in_decades": 3.4}, {"celsius": 200, "log10_per_second": {"r²SCAN+rVV10": -8.5, "HSE06-D3(BJ)": -9.4, "rev-vdW-DF2": -7.2, "RPBE": -9.4, "ωB97M-V": -9.9}, "spread_in_decades": 2.7}, {"celsius": 300, "log10_per_second": {"r²SCAN+rVV10": -4.8, "HSE06-D3(BJ)": -5.5, "rev-vdW-DF2": -3.7, "RPBE": -5.5, "ωB97M-V": -5.9}, "spread_in_decades": 2.2}, {"celsius": 400, "log10_per_second": {"r²SCAN+rVV10": -2.1, "HSE06-D3(BJ)": -2.8, "rev-vdW-DF2": -1.2, "RPBE": -2.8, "ωB97M-V": -3.1}, "spread_in_decades": 1.9}]}, {"of": "Backwards from the path's end over the saddle. The molecule can desorb instead, so this doesn't rank gases by how readily they react.", "rates": [{"celsius": 100, "log10_per_second": {"r²SCAN+rVV10": 5.9, "HSE06-D3(BJ)": 5.7, "rev-vdW-DF2": 6.4, "RPBE": null, "ωB97M-V": 5.2}, "spread_in_decades": 1.2}, {"celsius": 200, "log10_per_second": {"r²SCAN+rVV10": 7.4, "HSE06-D3(BJ)": 7.3, "rev-vdW-DF2": 7.8, "RPBE": null, "ωB97M-V": 6.9}, "spread_in_decades": 0.9}, {"celsius": 300, "log10_per_second": {"r²SCAN+rVV10": 8.4, "HSE06-D3(BJ)": 8.3, "rev-vdW-DF2": 8.7, "RPBE": null, "ωB97M-V": 7.9}, "spread_in_decades": 0.8}, {"celsius": 400, "log10_per_second": {"r²SCAN+rVV10": 9.1, "HSE06-D3(BJ)": 9.0, "rev-vdW-DF2": 9.3, "RPBE": null, "ωB97M-V": 8.7}, "spread_in_decades": 0.6}]}]}, "notes": ["A separate search over sites and conformers found no product of this equation alone that lies more than 0.05 eV below this path's."], "states": {"about": "All of these are r²SCAN+rVV10's, unless a key names another method. An atom's number is its place in the cell, and a bonded neighbour is any atom within about 1.3 times the sum of the covalent radii, which at a saddle can be a mere contact. Energies count from the surface before the step, with any arriving gas far away. An imaginary wavenumber is from DFT's curvature along a direction that the optimiser's model gave, so its size is a lower limit. Stiff vibrations are the harmonic ones above 1300 cm⁻¹, of the atoms around the reacting bonds alone. A slab's gap and edges are those of the whole thin slab at its k-points, surface states and underside included, so they aren't the material's own. Where a molecule has no bound empty level, its LUMO is a state of its box. The dipole is the whole cell's, and is positive where its positive end is on top.", "in_order": [{"state": "the surface before the step", "is": "a minimum", "energy_eV": 0.0, "lengths_Å": {"H133–O145": 4.62, "In138–O127": 4.01, "O127–H133": 0.98, "In138–O141": 2.2, "In138–O145": 2.15}, "stiff_vibrations_per_cm": [1406, 1550, 3455, 3797], "bonded_neighbours_Å": {"O127": "H133 0.98, In117 2.27, In108 2.29, In107 2.35", "H133": "O127 0.98", "In138": "O128 2.09, O155 2.13, O145 2.15, O159 2.18, O130 2.19, O141 2.20", "O141": "C140 1.28, In138 2.20", "O145": "C143 1.27, In138 2.15"}, "bader_charges_e": {"O127": -1.3, "H133": 0.62, "In138": 2.05, "O141": -1.25, "O145": -1.23}, "gap_eV": {"r²SCAN+rVV10": 1.59, "HSE06-D3(BJ)": 2.39}, "band_edges_from_the_vacuum_eV": {"r²SCAN+rVV10": {"highest_filled": -5.56, "lowest_empty": -3.97}, "HSE06-D3(BJ)": {"highest_filled": -6.06, "lowest_empty": -3.68}}, "dipole_e_Å": 0.02}, {"state": "the path's start", "is": "a minimum", "energy_eV": 0.93, "lengths_Å": {"H133–O145": 2.49, "In138–O127": 4.08, "O127–H133": 0.99, "In138–O141": 4.8, "In138–O145": 2.09}}, {"state": "the saddle", "is": "a saddle", "energy_eV": 2.08, "lengths_Å": {"H133–O145": 1.06, "In138–O127": 2.27, "O127–H133": 1.53, "In138–O141": 5.03, "In138–O145": 2.45}, "angles_deg": {"O127–H133–O145": 140, "In138–O145–H133": 79, "H133–O127–In138": 79, "O141–In138–O127": 37, "O145–In138–O127": 62}, "imaginary_wavenumber_per_cm": 363, "stiff_vibrations_per_cm": [1372, 1590, 2313, 3471], "bonded_neighbours_Å": {"O127": "In138 2.27, In107 2.28, In108 2.41, In117 2.56", "H133": "O145 1.06", "In138": "O128 2.10, O130 2.11, O155 2.15, O159 2.17, O127 2.27, O145 2.45", "O141": "C140 1.25, In103 2.45", "O145": "H133 1.06, C143 1.33, In138 2.45"}, "bader_charges_e": {"O127": -1.3, "H133": 0.65, "In138": 1.97, "O141": -1.24, "O145": -1.25}, "gap_eV": {"r²SCAN+rVV10": 1.74, "HSE06-D3(BJ)": 2.7}, "dipole_e_Å": 0.44, "other_bonds_since_the_reactants": "In103–O141 formed"}, {"state": "the path's end", "is": "a minimum", "energy_eV": 1.49, "lengths_Å": {"H133–O145": 1.0, "In138–O127": 2.13, "O127–H133": 3.27, "In138–O141": 5.77, "In138–O145": 3.52}, "stiff_vibrations_per_cm": [1339, 1505, 1552, 3024, 3725], "bonded_neighbours_Å": {"O127": "In138 2.13, In108 2.29, In107 2.30, In117 2.43", "H133": "O145 1.00", "In138": "O130 2.13, O128 2.13, O155 2.13, O127 2.13, O159 2.18", "O141": "C140 1.27, In103 2.46", "O145": "H133 1.00, C143 1.31"}, "bader_charges_e": {"O127": -1.29, "H133": 0.64, "In138": 1.94, "O141": -1.24, "O145": -1.19}, "gap_eV": {"r²SCAN+rVV10": 1.72, "HSE06-D3(BJ)": 2.68}, "dipole_e_Å": 0.22, "other_bonds_since_the_reactants": "In103–O141 formed"}, {"state": "the surface after the step", "is": "a minimum", "lengths_Å": {"In138–O127": 2.15}, "stiff_vibrations_per_cm": [3757], "bonded_neighbours_Å": {"O127": "In138 2.15, In107 2.28, In108 2.29, In117 2.39", "In138": "O155 2.12, O128 2.12, O130 2.12, O127 2.15, O159 2.16"}, "bader_charges_e": {"O127": -1.3, "In138": 1.94}, "gap_eV": {"r²SCAN+rVV10": 1.68, "HSE06-D3(BJ)": 2.66}, "band_edges_from_the_vacuum_eV": {"r²SCAN+rVV10": {"highest_filled": -5.77, "lowest_empty": -4.09}, "HSE06-D3(BJ)": {"highest_filled": -6.44, "lowest_empty": -3.79}}, "dipole_e_Å": -0.07}, {"state": "the leaving gas", "is": "a molecule of C₅H₈O₂", "lengths_Å": {"H133–O145": 1.03}, "stiff_vibrations_per_cm": [1335, 1554, 1634, 2606], "bonded_neighbours_Å": {"H133": "O145 1.03", "O141": "C140 1.25", "O145": "H133 1.03, C143 1.31"}, "bader_charges_e": {"H133": 0.64, "O141": -1.2, "O145": -1.2}, "homo_lumo_gap_eV": {"r²SCAN+rVV10": 4.08, "HSE06-D3(BJ)": 4.96}}]}, "structures": {"about": "Positions in Å of the reacting groups and the atoms that hold them, with the vacuum along +z. The slab is periodic in its plane, so two bonded atoms may be printed a cell apart. The minima and saddles are r²SCAN+rVV10's.", "the path's start": "In103 -0.33 6.04 13.95; In107 -1.64 3.07 14.11; In108 0.00 -0.04 14.23; In117 1.86 2.93 14.50; O127 0.01 1.92 15.32; O128 -1.61 -1.04 15.28; O130 -3.96 -0.01 16.47; H133 -0.11 2.12 16.28; In138 -2.18 -0.92 17.25; C139 -1.16 5.32 18.23; C140 -0.99 3.82 18.15; O141 -0.06 3.39 17.45; C142 -1.94 3.02 18.87; C143 -2.11 1.66 18.79; C144 -3.13 0.98 19.66; O145 -1.43 0.89 17.99; H146 -0.18 5.80 18.29; H147 -1.62 5.64 17.29; H148 -1.78 5.65 19.06; H149 -2.60 3.55 19.54; H150 -3.64 1.67 20.33; H151 -3.89 0.48 19.05; H152 -2.63 0.22 20.26; O155 -3.39 -2.53 17.87; O159 -0.52 -2.06 17.99", "the saddle": "In103 -0.37 6.03 14.04; In107 -1.66 3.06 14.08; In108 0.02 0.00 14.08; In117 1.86 2.93 14.52; O127 -0.28 1.92 15.50; O128 -1.47 -0.92 15.33; O130 -3.35 0.59 16.66; H133 -0.51 2.81 16.71; In138 -1.26 0.45 16.92; C139 -1.12 7.27 17.20; C140 -0.88 5.79 17.19; O141 -0.08 5.31 16.36; C142 -1.62 5.01 18.13; C143 -1.61 3.66 18.34; C144 -2.43 3.06 19.42; O145 -0.89 2.74 17.70; H146 -0.29 7.79 16.72; H147 -2.04 7.50 16.64; H148 -1.26 7.66 18.21; H149 -2.28 5.56 18.79; H150 -3.07 3.79 19.90; H151 -3.03 2.23 19.03; H152 -1.76 2.62 20.17; O155 -1.59 -0.13 18.96; O159 0.79 0.07 17.52", "the path's end": "In103 -0.36 6.07 14.02; In107 -1.64 3.05 14.09; In108 0.02 -0.01 14.04; In117 1.82 2.91 14.54; O127 -0.18 1.83 15.38; O128 -1.46 -0.90 15.33; O130 -3.33 0.42 16.70; H133 -0.61 4.74 16.81; In138 -1.21 0.62 16.80; C139 -1.07 8.41 17.03; C140 -1.08 6.92 17.05; O141 -0.15 6.28 16.46; C142 -2.14 6.24 17.69; C143 -2.24 4.87 17.67; C144 -3.45 4.13 18.09; O145 -1.28 4.11 17.21; H146 -0.29 8.78 16.37; H147 -2.06 8.77 16.72; H148 -0.88 8.80 18.03; H149 -2.94 6.82 18.13; H150 -4.11 4.73 18.71; H151 -3.98 3.87 17.17; H152 -3.18 3.20 18.60; O155 -1.37 1.48 18.75; O159 0.69 -0.09 17.59"}, "notes_on_the_results": {"doubts": ["The path's start lies 0.93 eV above the surface before the step. No path up to it was converged, so a higher saddle may lie there.", "The path starts where In138–O141 parted already. No path up to there was converged, so a higher saddle may come first.", "The step draws O130 and O127, which are to hold In138, from 4.7 to 3.7 Å apart. Its energies include any strain of that, and may be far lower at a closer pair."]}, "run_times": ["search for the lowest product with the learned potential PET-MAD and D3(BJ), 2 runs (166 to 181 atoms): 731 to 1,166 s each on 16 vCPUs (AMD EPYC).", "first guesses at the step's saddles with the learned potential PET-MAD and D3(BJ), 2 runs (166 to 181 atoms): 1,135 to 1,183 s each on 16 vCPUs (AMD EPYC).", "relaxations with a learned potential, and not DFT, 2 runs (151 to 166 atoms): 33 to 101 s each on one shared H100.", "checks of the proposed structures with the learned potential PET-MAD and D3(BJ), 3 runs (166 to 181 atoms): 159 to 408 s each on 8 vCPUs (AMD EPYC, Intel Xeon).", "r²SCAN+rVV10 relaxation in our DFT code, with the learned potential PET-MAD choosing the steps, 11 runs (138 to 166 atoms): 65 to 302 s each on 16 vCPUs (AMD EPYC, Intel Xeon).", "r²SCAN+rVV10 single point in our DFT code, with a search for lower electronic states, 15 runs (138 to 166 atoms): 74 to 248 s each on 16 vCPUs (AMD EPYC, Intel Xeon, Intel Xeon 6975P-C).", "r²SCAN+rVV10 relaxation of a molecule in our DFT code, with the learned potential PET-MAD choosing the steps (43 atoms): 58 s on 16 vCPUs (AMD EPYC).", "r²SCAN+rVV10 single point of a molecule in our DFT code, with a search for lower electronic states (43 atoms): 44 s on 16 vCPUs (AMD EPYC).", "search for the step's paths with the learned potential PET-MAD and D3(BJ) (166 atoms): 5,229 s on 16 vCPUs (Intel Xeon).", "searches for saddles and their ends with a learned potential, and not DFT, 3 runs (166 atoms): 44 to 398 s each on one shared H100.", "turning groups about their bonds, with no energies: 5 s on 4 vCPUs (AMD EPYC).", "r²SCAN+rVV10 search for saddles and their ends in our DFT code, with the learned potential PET-MAD choosing the steps (166 atoms): 1,923 s on 16 vCPUs (AMD EPYC).", "r²SCAN+rVV10 relaxation of a molecule in our DFT code, with the learned potential PET-MAD choosing the steps, 2 runs (15 atoms): 67 to 71 s each on 8 vCPUs (Intel Xeon).", "r²SCAN+rVV10 single point of a molecule in our DFT code, with a search for lower electronic states, 2 runs (15 atoms): 45 to 91 s each on 8 vCPUs (AMD EPYC 9755, Intel Xeon).", "rev-vdW-DF2 single point of a molecule in our DFT code, with a search for lower electronic states (15 atoms): 33 s on 8 vCPUs (AMD EPYC 9755).", "RPBE single point of a molecule in our DFT code, with a search for lower electronic states (15 atoms): 10 s on 8 vCPUs (AMD EPYC).", "HSE06-D3(BJ) single point of a molecule in our DFT code, with a search for lower electronic states (15 atoms): 43 s on 8 vCPUs (AMD EPYC 9755).", "ωB97M-V single point of a molecule in our DFT code, with a search for lower electronic states (15 atoms): 161 s on 8 vCPUs (AMD EPYC 9755).", "rev-vdW-DF2 single point in our DFT code, with a search for lower electronic states (166 atoms): 109 s on 16 vCPUs (Intel Xeon 6975P-C).", "RPBE single point in our DFT code, with a search for lower electronic states (166 atoms): 81 s on 16 vCPUs (Intel Xeon 6975P-C).", "HSE06-D3(BJ) single point in our DFT code, with a search for lower electronic states (166 atoms): 670 s on 16 vCPUs (Intel Xeon 6975P-C).", "ωB97M-V single point in our DFT code, with a search for lower electronic states (166 atoms): 2,437 s on 16 vCPUs (AMD EPYC 9755).", "rev-vdW-DF2 single points on 3 structures in our DFT code, with a search for lower electronic states (166 atoms): 419 s on 16 vCPUs (Intel Xeon Platinum 8488C).", "RPBE single points on 3 structures in our DFT code, with a search for lower electronic states (166 atoms): 246 s on 16 vCPUs (Intel Xeon).", "HSE06-D3(BJ) single points on 3 structures in our DFT code, with a search for lower electronic states (166 atoms): 2,201 s on 16 vCPUs (AMD EPYC 9755).", "ωB97M-V single points on 3 structures in our DFT code, with a search for lower electronic states (166 atoms): 127 s on one H100.", "r²SCAN+rVV10 force constants by finite differences in our DFT code, 4 runs (151 to 166 atoms): 894 to 2,530 s each on 16 vCPUs (AMD EPYC, Intel Xeon, Intel Xeon 6975P-C).", "r²SCAN+rVV10 force constants by finite differences in our DFT code (15 atoms): 95 s on 8 vCPUs (AMD EPYC)."]}